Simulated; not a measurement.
{"formula": "K2RuONBr5", "space_group": "Pnma", "property": "spin–orbit splittings at the band edges", "method": {"name": "r²SCAN with spin–orbit coupling", "program": "dft", "known_error": "In our tests on 11 semiconductors with no atom heavier than tellurium, r²SCAN's split-off energies were typically 5% under the measured ones (in Carrier and Wei, arXiv:cond-mat/0403409), while its gaps are usually too narrow, and its spin splittings have had only one test against measurement (Sakano et al., arXiv:1205.3005)."}, "notes": ["The bands, and so the gap, were made self-consistent with spin–orbit coupling, with no atom moved.", "The crystal has an inversion, which with time reversal keeps every level twofold, so no band's spins are split.", "Coordinates of k are in the reciprocal axes of the conventional cell.", "The remaining notes are on the crystal's structure and ground state.", "The gap of a halide in r²SCAN+rVV10 is typically 25 to 35% too narrow, by our tests."], "values": {"r²SCAN_gap_without_the_coupling_eV": 1.95, "r²SCAN_gap_with_the_coupling_eV": 1.93, "valence_top_at": "Γ", "conduction_bottom_at": "near k = (0, 0, 0.25)", "valence_spin_splitting_meV": 0, "valence_spin_splitting_coefficient_α_eV_Å": 0, "conduction_spin_splitting_meV": 0, "conduction_spin_splitting_coefficient_α_eV_Å": 0}, "structure": {"cell": {"a": 13.633, "b": 10.778, "c": 7.199}, "sites": [["K", "8d", 0.1424, 0.0014, 0.1532], ["Ru", "4c", 0.1081, 0.25, 0.6779], ["O", "4c", 0.4587, 0.25, 0.1006], ["N", "4c", 0.0137, 0.25, 0.5193], ["Br", "4c", 0.0018, 0.25, 0.9664], ["Br", "4c", 0.2255, 0.25, 0.4036], ["Br", "4c", 0.2573, 0.25, 0.8861], ["Br", "8d", 0.1114, 0.0152, 0.6862]], "relaxed_in": "r²SCAN+rVV10", "starting_structure": "a calculated one from the Materials Project"}, "ground_state": {"method": "r²SCAN+rVV10", "program": "dft", "energy_above_hull_meV_per_atom": 7, "magnetic_order": "none"}, "notes_on_the_results": {"notes": ["Without the coupling, neither edge is a threefold level that lies clear of the other bands, so no split-off energy is given."]}, "run_times": {"this_property": ["r²SCAN single point (40 atoms, 12 k-points): 29 s on 4 vCPUs (AMD EPYC).", "r²SCAN single point (40 atoms, 54 k-points): 25 s on 16 vCPUs (AMD EPYC).", "r²SCAN single point with band energies, 3 runs (40 atoms, 12 k-points): from 22 s (bands at 23 k-points) to 27 s (bands at 28 k-points) on 16 vCPUs (AMD EPYC), summing to 75 s.", "r²SCAN+SOC single point with band energies (40 atoms, 12 k-points, with a search for the band edges over many further k-points): 48 s on 16 vCPUs (AMD EPYC).", "Together these used 41 vCPU-minutes."]}}